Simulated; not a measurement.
{"material": "TiCr₂ on AlGaAs₂(110)", "family": "metallic compounds on III–V and II–VI semiconductors", "design": {"semiconductor": "AlGaAs2", "face": "(110)", "contact": "TiCr2"}, "name": "TiCr₂ on AlGaAs₂(110)", "semiconductor": "AlGaAs2", "semiconductor_face": "(110)", "contact": "TiCr2", "contact_structure": "relaxed from COD 1525361", "contact_space_group": "P6_3/mmc", "spin": "none, so any magnetic order is left out", "terminating_element": null, "segregated_element": null, "method": "Periodic cells of alternating semiconductor and contact, each with two interfaces and its own orientation of the contact, which takes the strain. The learned potential PET-MAD chose each cell's endings and arrangement. Our DFT code then relaxed all but the semiconductor's middle in r²SCAN (PAW, 480 eV). A barrier joins r²SCAN's Fermi level to the bulk's HSE06 band edges through the electrostatic potential in that middle, with spin–orbit coupling in the valence edge. It and the interface energy are means of the cell's two interfaces. The interface energy is against the bulk semiconductor and the strained contact, whose strain energy is the learned potential's, at the chemical potentials given, which are in the middle of any range that is left free, and against the pure element for any added atoms. That with no reservoir has each cell at the potentials that favour it least, of those that the two crystals allow with the difference between the two mixed elements held as given. A relaxation has settled once its forces are under 0.12 eV/Å and the next step promises under 0.03 eV, or once they are under 0.35 eV/Å and two steps have gained under 0.03 eV.", "check_against_measurements": {"summary": "This method failed its comparison with measurements on such contacts. Against 47 published barriers of cleanly laid contacts on III–V crystals, nearly all pure metals and two on an antimony-covered face, it was 0.30 eV off (root mean square), and 0.19 eV too low on average. The difference between two contacts on one crystal was 0.22 eV off, which is worse than the 0.17 eV of predicting none, though the difference between two semiconductors under one metal did beat that. These compounds, the ordered alloys and interface energies are unchecked. So these values are this method's, and aren't known to be a real contact's.", "properties": {}}, "notes": ["arsenic's chemical potential is against its layers as r²SCAN relaxed them, which lie much further apart than in grey arsenic", "every interface is clean and at 0 K; the search lets the outer 3 to 4 Å of each crystal mix, which for a reactive metal can take up most or all of the contact, as that may be only 11 Å thick", "the search is short and can miss the lowest arrangement, and the barriers have no image lowering or band bending", "the k-mesh is shifted to leave out the zone's centre, so states at a band's very edge aren't sampled; a negative barrier means that the Fermi level lies in the band, and its size is rough", "VASP supplied the band edges' small steps from the k-mesh to the true extrema, and the spin–orbit shift", "the two mixed elements' chemical potentials differ as the energies of formation of AlAs and GaAs do, or as nearly as the contact allows", "AlGaAs₂ is an ordered crystal, which stands for the alloy with equal parts", "a parent compound's calculated gap is 0.2 to 0.4 eV too narrow, so this crystal's is probably narrower than the real alloy's"], "caution": "Some of these results are doubtful; see the notes after them.", "electron_barrier_eV": 0.77, "hole_barrier_eV": 0.97, "hse06_band_gap_eV": 1.74, "interface_energy_J_per_m2": 0.52, "interface_energy_with_no_reservoir_J_per_m2": 0.71, "values_are": "means over the cells", "cells_without_a_result": 0, "barrier_standard_error_eV": 0.21, "barrier_standard_error_is": "from the difference between a cell's two interfaces", "chemical_potentials_against_the_elements_eV": {"Al": -0.79, "Ga": -0.45, "As": -0.45, "Ti": -0.12, "Cr": -0.06}, "cells": [{"contact_face": "(0001)", "contact_strains_percent": [-4.5, -6.6], "area_angstrom2": 91.0, "formula": "Al28As60Cr64Ga30Ti43", "electron_barrier_eV": 0.77, "hole_barrier_eV": 0.97, "interface_energy_J_per_m2": 0.52, "rough_electron_barriers_at_the_semiconductors_upper_and_lower_faces_from_the_field_in_its_middle_eV": [0.99, 0.56], "k_mesh": [4, 2, 1], "largest_force_eV_per_angstrom": 0.115, "relaxation_settled": true, "thickest_mixed_layer_angstrom": 3.5, "contact_atoms": 107, "contact_atoms_over_3.6_angstrom_from_the_semiconductors": 72, "structure_from_the_learned_potential": {"lattice_angstrom": [[-8.029, 0.0, 0.0], [-4.015, -11.333, 0.0], [-0.503, -3.585, 44.276]], "species": ["Cr", "Cr", "Cr", "Cr", "Cr", "Cr", "Cr", "Cr", "Cr", "Cr", "Cr", "Cr", "Cr", "Cr", "Cr", "Ti", "Ti", "Ti", "Ti", "Ti", "Cr", "Cr", "Cr", "Cr", "Cr", "Ti", "Ti", "Ti", "Ti", "Ti", "As", "Ga", "Ga", "As", "As", "As", "Ga", "Ga", "Ti", "Ti", "Al", "Al", "As", "As", "Al", "As", "As", "Al", "As", "As", "As", "Ga", "Ga", "As", "Ga", "Ga", "Al", "Al", "Al", "Al", "As", "As", "As", "As", "Ga", "As", "Ga", "As", "Ga", "As", "Ga", "As", "Al", "Al", "Al", "Al", "As", "As", "As", "As", "Ga", "As", "Ga", "As", "Ga", "As", "Ga", "As", "Al", "Al", "Al", "Al", "As", "As", "As", "As", "Ga", "As", "Ga", "As", "Ga", "As", "Ga", "As", "Al", "Al", "Al", "Al", "As", "As", "As", "As", "Ga", "As", "Ga", "As", "Ga", "As", "Ga", "As", "As", "As", "As", "As", "Al", "Al", "Al", "Al", "Ga", "Ga", "As", "As", "Ga", "Ga", "As", "As", "As", "Al", "Ti", "Al", "Al", "As", "As", "As", "Al", "Ga", "As", "Ga", "As", "As", "Ti", "Ti", "Ti", "Ti", "Ti", "Cr", "As", "Cr", "Cr", "Cr", "Ti", "Ti", "Ti", "Ti", "Ti", "Cr", "Cr", "Cr", "Cr", "Cr", "Cr", "Cr", "Cr", "Cr", "Cr", "Cr", "Cr", "Cr", "Cr", "Cr", "Ti", "Ti", "Ti", "Ti", "Ti", "Cr", "Cr", "Cr", "Cr", "Cr", "Ti", "Ti", "Ti", "Ti", "Ti", "Cr", "Cr", "Cr", "Cr", "Cr", "Cr", "Cr", "Cr", "Cr", "Cr", "Cr", "Cr", "Cr", "Cr", "Cr", "Ti", "Ti", "Ti", "Ti", "Ti", "Cr", "Cr", "Cr", "Cr", "Cr", "Ti", "Ti", "Ti", "Ti", "Ti"], "cartesian_positions_angstrom": [[-6.9, -8.012, -18.448], [-6.856, -10.333, -18.369], [-10.924, -8.056, -18.393], [-8.889, -6.881, -18.369], [-6.912, -5.768, -18.35], [-4.852, -0.129, -18.333], [-4.842, -4.605, -18.317], [-4.85, -9.196, -18.356], [-2.858, -5.726, -18.319], [-10.929, -10.326, -18.303], [-2.849, -1.224, -18.258], [-2.846, -3.494, -18.227], [-6.887, -3.484, -18.194], [-8.844, -2.371, -18.163], [-6.887, -1.265, -18.167], [-8.913, -9.173, -17.13], [-4.897, -6.915, -17.08], [-4.86, -2.35, -16.711], [-8.866, -4.72, -16.671], [-0.84, -0.094, -16.637], [-6.173, -9.041, -16.238], [-6.199, -4.796, -16.125], [-10.3, -7.009, -16.159], [-2.198, -2.329, -16.039], [-6.167, -0.021, -16.043], [-3.499, 0.096, -15.93], [-7.548, -7.04, -15.929], [-3.539, -4.693, -15.834], [-3.575, -9.104, -15.809], [-7.522, -2.373, -15.59], [-9.158, -8.876, -14.679], [-4.743, -6.783, -14.616], [-4.948, -1.148, -14.218], [-5.407, -3.671, -14.163], [-1.751, -3.842, -14.138], [-5.888, -10.079, -14.125], [-7.571, -5.122, -14.094], [-7.547, 0.065, -13.942], [-2.089, -1.237, -13.83], [-10.041, -6.514, -13.803], [-10.577, -9.275, -12.592], [-6.108, -8.494, -12.175], [-7.961, -6.807, -12.214], [-3.998, -7.173, -12.206], [-5.968, -2.856, -11.912], [-8.037, -1.457, -11.942], [-3.944, -1.438, -11.897], [-1.976, -2.986, -11.8], [-10.046, -9.859, -10.198], [-6.032, -9.843, -10.09], [-5.987, -4.296, -9.971], [-4.037, -5.771, -10.061], [-7.961, -5.721, -10.026], [-1.999, -4.4, -9.905], [-4.023, 0.099, -9.993], [-8.033, 0.05, -9.99], [-10.039, -8.521, -8.074], [-6.025, -8.52, -8.023], [-6.004, -2.817, -7.999], [-2.018, -2.816, -7.993], [-4.014, -1.394, -8.043], [-8.029, -1.423, -8.034], [-4.02, -7.131, -8.037], [-8.025, -7.124, -8.034], [-8.029, -5.667, -6.022], [-10.037, -9.911, -6.022], [-4.015, -5.667, -6.022], [-6.022, -9.911, -6.022], [-4.015, 0.0, -6.022], [-6.022, -4.245, -6.022], [0.0, 0.0, -6.022], [-2.007, -4.245, -6.022], [-10.037, -8.5, -4.015], [-6.022, -8.5, -4.015], [-6.022, -2.833, -4.015], [-2.007, -2.833, -4.015], [-8.029, -7.089, -4.015], [-4.015, -7.089, -4.015], [-4.015, -1.422, -4.015], [-8.029, -1.422, -4.015], [-8.029, -5.667, -2.007], [-10.037, -9.911, -2.007], [-4.015, -5.667, -2.007], [-6.022, -9.911, -2.007], [-4.015, 0.0, -2.007], [-6.022, -4.245, -2.007], [0.0, 0.0, -2.007], [-2.007, -4.245, -2.007], [-10.037, -8.5, 0.0], [-6.022, -8.5, 0.0], [-6.022, -2.833, 0.0], [-2.007, -2.833, 0.0], [-8.029, -7.089, 0.0], [-4.015, -7.089, 0.0], [-4.015, -1.422, 0.0], [-8.029, -1.422, 0.0], [-8.029, -5.667, 2.007], [-10.037, -9.911, 2.007], [-4.015, -5.667, 2.007], [-6.022, -9.911, 2.007], [-4.015, 0.0, 2.007], [-6.022, -4.245, 2.007], [0.0, 0.0, 2.007], [-2.007, -4.245, 2.007], [-10.037, -8.5, 4.015], [-6.022, -8.5, 4.015], [-6.022, -2.833, 4.015], [-2.007, -2.833, 4.015], [-8.029, -7.089, 4.015], [-4.015, -7.089, 4.015], [-4.015, -1.422, 4.015], [-8.029, -1.422, 4.015], [-8.029, -5.667, 6.022], [-10.037, -9.911, 6.022], [-4.015, -5.667, 6.022], [-6.022, -9.911, 6.022], [-4.015, 0.0, 6.022], [-6.022, -4.245, 6.022], [0.0, 0.0, 6.022], [-2.007, -4.245, 6.022], [-4.024, -1.557, 7.909], [-4.021, -7.079, 8.016], [-8.017, -1.406, 8.079], [-8.032, -7.021, 8.103], [-6.058, -8.472, 8.017], [-10.003, -8.48, 8.028], [-1.96, -2.856, 8.041], [-6.074, -2.912, 8.079], [-4.16, -5.435, 9.848], [-3.968, -0.399, 9.979], [-6.08, -9.984, 9.983], [-9.937, -10.014, 10.002], [-8.026, 0.003, 10.127], [-7.904, -5.582, 10.156], [-2.03, -4.195, 10.101], [-6.048, -3.981, 10.258], [-4.034, -7.166, 11.603], [-9.922, -8.248, 11.693], [-8.031, -10.427, 12.087], [-5.926, -8.632, 12.041], [-2.095, -2.778, 12.131], [-7.877, -7.063, 12.213], [-8.244, -1.18, 12.365], [-3.938, -1.369, 13.373], [-6.233, -2.259, 13.478], [-3.996, -6.02, 13.665], [-6.096, -4.793, 13.68], [-5.499, -10.644, 13.751], [-9.832, -9.419, 13.827], [-1.752, -4.434, 13.925], [-8.048, -5.974, 15.064], [-4.044, -3.617, 15.137], [-3.942, -8.344, 15.183], [-8.003, -10.558, 15.193], [-8.142, -1.367, 15.206], [-2.685, -1.368, 15.568], [-6.662, -8.234, 15.588], [-10.8, -10.581, 15.594], [-6.791, -3.602, 15.603], [-2.615, -5.994, 15.608], [-5.431, -1.422, 16.187], [-5.328, -5.938, 16.171], [-9.366, -8.248, 16.229], [-9.4, -3.654, 16.354], [-5.368, -10.517, 16.368], [-3.4, -2.569, 17.695], [-5.35, -3.69, 17.69], [-7.372, -4.84, 17.713], [-9.362, -10.503, 17.708], [-3.356, -7.115, 17.711], [-3.389, -0.286, 17.715], [-3.38, -4.804, 17.714], [-7.37, -7.056, 17.714], [-9.344, -5.962, 17.729], [-11.386, -9.346, 17.742], [-5.324, -8.21, 17.737], [-7.391, -2.538, 17.747], [-7.392, -0.313, 17.756], [-7.391, -9.377, 17.748], [-1.353, -1.417, 17.777], [-5.372, -10.488, 19.309], [-9.37, -8.222, 19.277], [-5.363, -5.955, 19.262], [-9.392, -3.697, 19.31], [-5.374, -1.433, 19.26], [-2.701, -1.43, 19.781], [-10.718, -10.489, 19.784], [-6.698, -8.217, 19.769], [-2.683, -5.96, 19.784], [-6.7, -3.697, 19.785], [-8.047, -10.49, 20.284], [-4.01, -8.209, 20.299], [-8.03, -5.954, 20.3], [-4.026, -3.702, 20.284], [-8.043, -1.433, 20.3], [-6.022, -9.358, 21.825], [-10.03, -7.09, 21.867], [-6.026, -4.844, 21.857], [-2.011, -2.591, 21.85], [-6.03, -0.31, 21.816], [-2.014, -0.27, 21.826], [-10.038, -9.322, 21.839], [-6.025, -7.07, 21.854], [-2.006, -4.824, 21.872], [-6.026, -2.555, 21.824], [-4.055, -10.48, 21.834], [-8.06, -8.207, 21.848], [-4.051, -5.955, 21.855], [-8.064, -3.704, 21.87], [-4.058, -1.43, 21.813], [-8.051, -10.473, 23.354], [-4.014, -8.198, 23.403], [-8.03, -5.958, 23.46], [-4.017, -3.712, 23.387], [-8.049, -1.439, 23.376], [-2.692, -1.437, 23.865], [-10.726, -10.473, 23.87], [-6.706, -8.205, 23.92], [-2.683, -5.955, 23.961], [-6.71, -3.709, 23.931], [-5.374, -10.474, 24.334], [-9.382, -8.197, 24.452], [-5.376, -5.952, 24.463], [-9.374, -3.72, 24.463], [-5.385, -1.435, 24.317]]}, "structure_relaxed_in_r2scan": {"lattice_angstrom": [[-8.029, 0.0, 0.0], [-4.015, -11.333, 0.0], [-0.505, -3.579, 44.331]], "species": ["Cr", "Cr", "Cr", "Cr", "Cr", "Cr", "Cr", "Cr", "Cr", "Cr", "Cr", "Cr", "Cr", "Cr", "Cr", "Ti", "Ti", "Ti", "Ti", "Ti", "Cr", "Cr", "Cr", "Cr", "Cr", "Ti", "Ti", "Ti", "Ti", "Ti", "As", "Ga", "Ga", "As", "As", "As", "Ga", "Ga", "Ti", "Ti", "Al", "Al", "As", "As", "Al", "As", "As", "Al", "As", "As", "As", "Ga", "Ga", "As", "Ga", "Ga", "Al", "Al", "Al", "Al", "As", "As", "As", "As", "Ga", "As", "Ga", "As", "Ga", "As", "Ga", "As", "Al", "Al", "Al", "Al", "As", "As", "As", "As", "Ga", "As", "Ga", "As", "Ga", "As", "Ga", "As", "Al", "Al", "Al", "Al", "As", "As", "As", "As", "Ga", "As", "Ga", "As", "Ga", "As", "Ga", "As", "Al", "Al", "Al", "Al", "As", "As", "As", "As", "Ga", "As", "Ga", "As", "Ga", "As", "Ga", "As", "As", "As", "As", "As", "Al", "Al", "Al", "Al", "Ga", "Ga", "As", "As", "Ga", "Ga", "As", "As", "As", "Al", "Ti", "Al", "Al", "As", "As", "As", "Al", "Ga", "As", "Ga", "As", "As", "Ti", "Ti", "Ti", "Ti", "Ti", "Cr", "As", "Cr", "Cr", "Cr", "Ti", "Ti", "Ti", "Ti", "Ti", "Cr", "Cr", "Cr", "Cr", "Cr", "Cr", "Cr", "Cr", "Cr", "Cr", "Cr", "Cr", "Cr", "Cr", "Cr", "Ti", "Ti", "Ti", "Ti", "Ti", "Cr", "Cr", "Cr", "Cr", "Cr", "Ti", "Ti", "Ti", "Ti", "Ti", "Cr", "Cr", "Cr", "Cr", "Cr", "Cr", "Cr", "Cr", "Cr", "Cr", "Cr", "Cr", "Cr", "Cr", "Cr", "Ti", "Ti", "Ti", "Ti", "Ti", "Cr", "Cr", "Cr", "Cr", "Cr", "Ti", "Ti", "Ti", "Ti", "Ti"], "cartesian_positions_angstrom": [[-6.901, -7.999, -18.456], [-6.858, -10.317, -18.368], [-10.91, -8.047, -18.411], [-8.881, -6.886, -18.389], [-6.906, -5.754, -18.361], [-4.838, -0.12, -18.342], [-4.835, -4.595, -18.322], [-4.86, -9.18, -18.367], [-2.85, -5.736, -18.32], [-10.917, -10.3, -18.331], [-2.847, -1.217, -18.258], [-2.845, -3.505, -18.236], [-6.88, -3.479, -18.208], [-8.849, -2.369, -18.173], [-6.876, -1.25, -18.188], [-8.9, -9.171, -17.123], [-4.889, -6.899, -17.084], [-4.846, -2.344, -16.754], [-8.862, -4.703, -16.691], [-0.834, -0.068, -16.69], [-6.196, -9.002, -16.222], [-6.197, -4.794, -16.14], [-10.264, -6.98, -16.154], [-2.159, -2.302, -16.033], [-6.177, -0.019, -16.072], [-3.49, 0.096, -15.943], [-7.549, -6.997, -15.978], [-3.539, -4.684, -15.869], [-3.569, -9.088, -15.903], [-7.487, -2.326, -15.638], [-9.163, -8.869, -14.677], [-4.817, -6.826, -14.626], [-4.959, -1.115, -14.215], [-5.459, -3.656, -14.169], [-1.783, -3.851, -14.132], [-5.883, -10.098, -14.116], [-7.545, -5.147, -14.045], [-7.535, 0.107, -13.927], [-2.097, -1.261, -13.88], [-10.051, -6.451, -13.843], [-10.588, -9.231, -12.562], [-6.121, -8.501, -12.206], [-7.989, -6.85, -12.198], [-4.013, -7.173, -12.211], [-6.019, -2.885, -11.916], [-8.046, -1.442, -11.956], [-3.998, -1.477, -11.878], [-1.992, -2.962, -11.784], [-10.046, -9.856, -10.176], [-6.035, -9.837, -10.098], [-5.996, -4.299, -9.959], [-4.04, -5.773, -10.072], [-7.962, -5.728, -10.035], [-1.999, -4.402, -9.905], [-4.017, 0.096, -10.01], [-8.039, 0.048, -10.004], [-10.042, -8.52, -8.077], [-6.029, -8.517, -8.033], [-6.005, -2.814, -8.008], [-2.019, -2.822, -8.008], [-4.01, -1.385, -8.04], [-8.034, -1.414, -8.03], [-4.021, -7.123, -8.027], [-8.031, -7.117, -8.022], [-8.029, -5.667, -6.022], [-10.037, -9.911, -6.022], [-4.015, -5.667, -6.022], [-6.022, -9.911, -6.022], [-4.015, 0.0, -6.022], [-6.022, -4.245, -6.022], [0.0, 0.0, -6.022], [-2.007, -4.245, -6.022], [-10.037, -8.5, -4.015], [-6.022, -8.5, -4.015], [-6.022, -2.833, -4.015], [-2.007, -2.833, -4.015], [-8.029, -7.089, -4.015], [-4.015, -7.089, -4.015], [-4.015, -1.422, -4.015], [-8.029, -1.422, -4.015], [-8.029, -5.667, -2.007], [-10.037, -9.911, -2.007], [-4.015, -5.667, -2.007], [-6.022, -9.911, -2.007], [-4.015, 0.0, -2.007], [-6.022, -4.245, -2.007], [0.0, 0.0, -2.007], [-2.007, -4.245, -2.007], [-10.037, -8.5, 0.0], [-6.022, -8.5, 0.0], [-6.022, -2.833, 0.0], [-2.007, -2.833, 0.0], [-8.029, -7.089, 0.0], [-4.015, -7.089, 0.0], [-4.015, -1.422, 0.0], [-8.029, -1.422, 0.0], [-8.029, -5.667, 2.007], [-10.037, -9.911, 2.007], [-4.015, -5.667, 2.007], [-6.022, -9.911, 2.007], [-4.015, 0.0, 2.007], [-6.022, -4.245, 2.007], [0.0, 0.0, 2.007], [-2.007, -4.245, 2.007], [-10.037, -8.5, 4.015], [-6.022, -8.5, 4.015], [-6.022, -2.833, 4.015], [-2.007, -2.833, 4.015], [-8.029, -7.089, 4.015], [-4.015, -7.089, 4.015], [-4.015, -1.422, 4.015], [-8.029, -1.422, 4.015], [-8.029, -5.667, 6.022], [-10.037, -9.911, 6.022], [-4.015, -5.667, 6.022], [-6.022, -9.911, 6.022], [-4.015, 0.0, 6.022], [-6.022, -4.245, 6.022], [0.0, 0.0, 6.022], [-2.007, -4.245, 6.022], [-4.032, -1.568, 7.894], [-4.024, -7.077, 8.007], [-8.02, -1.408, 8.058], [-8.036, -7.011, 8.096], [-6.066, -8.466, 8.019], [-10.007, -8.469, 8.025], [-1.962, -2.868, 8.054], [-6.08, -2.92, 8.085], [-4.153, -5.442, 9.855], [-4.0, -0.416, 9.97], [-6.109, -9.993, 9.953], [-9.948, -10.003, 9.968], [-8.041, 0.014, 10.098], [-7.892, -5.606, 10.183], [-2.022, -4.198, 10.124], [-6.045, -3.993, 10.263], [-4.032, -7.165, 11.634], [-9.938, -8.266, 11.697], [-8.055, -10.411, 12.073], [-5.903, -8.66, 12.027], [-2.105, -2.748, 12.161], [-7.871, -7.105, 12.229], [-8.238, -1.169, 12.324], [-3.953, -1.365, 13.305], [-6.23, -2.24, 13.468], [-3.976, -6.0, 13.682], [-6.078, -4.758, 13.721], [-5.414, -10.657, 13.739], [-9.807, -9.466, 13.826], [-1.751, -4.397, 13.946], [-8.057, -5.965, 15.101], [-4.039, -3.633, 15.225], [-3.967, -8.357, 15.198], [-7.988, -10.578, 15.198], [-8.171, -1.367, 15.217], [-2.716, -1.359, 15.54], [-6.673, -8.226, 15.566], [-10.82, -10.64, 15.571], [-6.836, -3.568, 15.624], [-2.621, -6.006, 15.64], [-5.425, -1.419, 16.203], [-5.335, -5.928, 16.196], [-9.378, -8.258, 16.215], [-9.413, -3.638, 16.356], [-5.393, -10.508, 16.357], [-3.402, -2.557, 17.717], [-5.358, -3.688, 17.705], [-7.386, -4.836, 17.709], [-9.379, -10.493, 17.702], [-3.356, -7.117, 17.694], [-3.404, -0.273, 17.706], [-3.377, -4.804, 17.725], [-7.385, -7.052, 17.7], [-9.35, -5.952, 17.71], [-11.396, -9.345, 17.716], [-5.33, -8.206, 17.724], [-7.403, -2.522, 17.732], [-7.41, -0.304, 17.735], [-7.407, -9.365, 17.74], [-1.366, -1.408, 17.78], [-5.377, -10.476, 19.298], [-9.38, -8.205, 19.272], [-5.364, -5.947, 19.272], [-9.392, -3.688, 19.312], [-5.379, -1.421, 19.277], [-2.696, -1.424, 19.8], [-10.721, -10.476, 19.792], [-6.703, -8.206, 19.763], [-2.688, -5.947, 19.806], [-6.701, -3.691, 19.804], [-8.044, -10.476, 20.29], [-4.012, -8.2, 20.297], [-8.033, -5.948, 20.303], [-4.026, -3.699, 20.306], [-8.036, -1.423, 20.302], [-6.019, -9.351, 21.844], [-10.024, -7.094, 21.886], [-6.02, -4.849, 21.886], [-2.0, -2.59, 21.868], [-6.018, -0.308, 21.832], [-2.004, -0.252, 21.84], [-10.028, -9.309, 21.856], [-6.02, -7.055, 21.874], [-1.996, -4.81, 21.897], [-6.015, -2.542, 21.853], [-4.048, -10.469, 21.846], [-8.057, -8.194, 21.863], [-4.045, -5.953, 21.884], [-8.06, -3.701, 21.883], [-4.051, -1.42, 21.835], [-8.042, -10.462, 23.38], [-4.013, -8.192, 23.431], [-8.033, -5.949, 23.486], [-4.013, -3.71, 23.43], [-8.042, -1.43, 23.394], [-2.689, -1.431, 23.882], [-10.718, -10.462, 23.892], [-6.702, -8.192, 23.949], [-2.685, -5.95, 24.009], [-6.707, -3.698, 23.964], [-5.376, -10.464, 24.365], [-9.379, -8.187, 24.475], [-5.373, -5.946, 24.495], [-9.374, -3.711, 24.489], [-5.379, -1.428, 24.351]]}}], "notes_on_the_results": {"notes": ["in its cell the two crystals have mixed, so the interface isn't abrupt: the barrier there is that of the mixed layer found, and not of the contact's own crystal and face, and the interface energy includes the heat of that reaction, as far as this thin cell and short search let it go", "the search could add or remove atoms at the chemical potentials given, as if from a reservoir, and the interface energy includes what that gained; had the two crystals been their only source, with pure elements left over or the alloy's proportions shifted, the same cells would give 0.71 J/m², or less if those elements reacted in turn"]}, "run_times": ["structure search with the learned potential PET-MAD (225 atoms): 1,553 s on 16 vCPUs (AMD EPYC).", "r²SCAN relaxation in our DFT code (225 atoms): 286 s on 60 vCPUs (Intel Xeon).", "r²SCAN single point in our DFT code (225 atoms): 673 s on 60 vCPUs (Intel Xeon)."]}